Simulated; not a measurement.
{"formula": "NaBaP3O9", "space_group": "P2_12_12_1", "property": "relaxed structure and ground state", "method": {"name": "PBEsol", "program": "VASP 6.6.1", "in_general": "The crystal is relaxed with density functional theory in VASP, a plane-wave PAW code, using PBEsol, a GGA functional, with spin. DFT starts from a learned potential's guess (PET-MAD or PET-OMat) where that lies near the starting structure, and from the starting structure too where the guess goes far. A few collinear magnetic orders are tried wherever a moment survives, and the relaxation keeps the starting symmetry unless such an order lowers it. All this is at 0 K, for perfectly ordered crystals, without zero-point energy, spin–orbit coupling, a Hubbard U or long-range dispersion forces. VASP gives the energies, forces and stresses, and our own optimiser moves the atoms and the cell, with the stress corrected for the finite cutoff."}, "values": {"volume_Å3_per_atom": 14.13, "density_g_per_cm3": 3.33, "formation_energy_eV_per_atom": -2.502, "band_gap_eV": 5.48, "least_direct_gap_eV": 5.48, "magnetic_order": "none"}, "structure": {"cell": {"a": 5.797, "b": 11.084, "c": 12.317}, "sites": [["Na", "4a", 0.1012, 0.0246, 0.3639], ["Ba", "4a", 0.097, 0.3926, 0.419], ["P", "4a", 0.0887, 0.2977, 0.6841], ["P", "4a", 0.1042, 0.6496, 0.6455], ["P", "4a", 0.1122, 0.9117, 0.629], ["O", "4a", 0.0063, 0.0584, 0.9268], ["O", "4a", 0.0127, 0.9968, 0.547], ["O", "4a", 0.0859, 0.1783, 0.7587], ["O", "4a", 0.0822, 0.4018, 0.7754], ["O", "4a", 0.1077, 0.7769, 0.5804], ["O", "4a", 0.1245, 0.8019, 0.8859], ["O", "4a", 0.1594, 0.0591, 0.1788], ["O", "4a", 0.1679, 0.3748, 0.1979], ["O", "4a", 0.1857, 0.6953, 0.1251]], "relaxed_in": "PBEsol", "starting_structure": "a measured one from the Crystallography Open Database", "before_relaxation": {"space_group": "P2_12_12_1", "cell": {"a": 5.785, "b": 11.055, "c": 12.278}, "sites": [["Na", "4a", 0.1016, 0.0236, 0.3643], ["Ba", "4a", 0.0985, 0.392, 0.4193], ["P", "4a", 0.0905, 0.2992, 0.6863], ["P", "4a", 0.1043, 0.6526, 0.6424], ["P", "4a", 0.1152, 0.9134, 0.629], ["O", "4a", 0.0069, 0.0623, 0.9303], ["O", "4a", 0.0216, 0.9992, 0.5478], ["O", "4a", 0.0799, 0.1804, 0.7622], ["O", "4a", 0.085, 0.4043, 0.7769], ["O", "4a", 0.1114, 0.7794, 0.5791], ["O", "4a", 0.1168, 0.8027, 0.8846], ["O", "4a", 0.1548, 0.0595, 0.1807], ["O", "4a", 0.1622, 0.3703, 0.1937], ["O", "4a", 0.18, 0.6929, 0.1306]]}}, "measured": ["Measured at an unlisted temperature: a = 5.785 Å, b = 11.055 Å and c = 12.278 Å (Martin and Mitschler, Acta Crystallographica B 28, 2348, 1972; COD 2107409). The relaxed volume is 0.8% larger. In the measured cell, the relaxed fractional coordinates put every atom within 0.08 Å of its measured place."], "notes_on_the_results": {"notes": ["Relaxed NaBaP₃O₉: space group P2_12_12_1, 56 atoms in the primitive cell, 14.13 Å³ per atom, 3.33 g/cm³", "Neighbours: Na has 6 O at 2.33 to 2.57 Å [1 more O at 3.17 Å]. Ba has 8 O at 2.66 to 3.00 Å [1 more O at 3.43 Å]. P1, P2 and P3 have 4 O at 1.49 to 1.65 Å. O1, O2, O7 and O8 have 1 P at 1.49 to 1.50 Å, 1 Na at 2.33 to 2.57 Å and 1 Ba at 2.66 to 2.76 Å. O3, O4 and O5 have 2 P at 1.61 to 1.65 Å (125 to 129° apart). O6 and O9 have 1 P at 1.50 to 1.51 Å, 1 Na at 2.51 to 2.52 Å and 2 Ba at 2.72 to 3.00 Å. The shortest Na–Ba distance is 3.95 Å.", "Formation energy: −2.502 eV per atom, from bcc Na (space group Im-3m), bcc Ba (space group Im-3m), black P (space group Cmce; measured enthalpies usually start from red P or else from white P, which lies higher) and O₂ molecules.", "Magnetism: no moments survive from a start with parallel spins.", "Band gap (PBEsol): 5.48 eV, direct, at Γ."]}, "run_times": {"this_calculation": ["The learned potential PET-MAD, first guess at the structure, which DFT may not use (56 atoms): 19 s on 4 vCPUs (AMD EPYC).", "VASP, PBEsol single point, 2 runs (56 atoms): 5.2 min (8 k-points, spin-polarised, light settings) and 5.5 min (45 k-points) on 32 vCPUs (Intel Xeon).", "The learned potential PET-OMat, finite-difference Hessian to precondition DFT's relaxation (56 atoms): 21 s on 4 vCPUs (AMD EPYC).", "VASP, PBEsol relaxation (56 atoms, 8 k-points, 5 steps): 15 min on 32 vCPUs (Intel Xeon).", "VASP, PBEsol single point with band energies (56 atoms, 12 k-points, bands at 60 k-points): 16 min on 32 vCPUs (Intel Xeon).", "Together these used 22 vCPU-hours."]}}